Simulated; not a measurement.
{"formula": "KLi2Au2As2", "space_group": "R-3m", "property": "Mössbauer parameters", "of": {"nucleus": "197Au"}, "method": {"name": "r²SCAN", "program": "dft", "known_error": "Those of linear gold(I) were 11 to 38% too small, and those of square-planar gold(III) up to 1.9 mm/s off, most of all where the measured one is near zero."}, "notes": ["Spin–orbit coupling is left out, which can move the gradients at and beside Au. In our tests it moved some heavy elements' by next to nothing, and Bi's in Bi₂Se₃ by over half.", "The line was fitted to shifts from −1.47 to +2.45 mm/s, so one outside that range may be further off."], "values": {"sites": {"Au": {"isomer_shift_mm_per_s": null, "quadrupole_splitting_mm_per_s": 2.65, "Vzz_1e21_V_per_m2": 25.0, "asymmetry": 0, "Vzz_axis": "along c"}}}, "structure": {"cell": {"a": 4.356, "c": 26.824}, "sites": [["K", "3a", 0, 0, 0], ["Li", "6c", 0, 0, 0.1414], ["Au", "6c", 0, 0, 0.436], ["As", "6c", 0, 0, 0.2433]], "relaxed_in": "r²SCAN", "starting_structure": "a guess, made by putting other elements into another crystal's structure, and relaxing or resizing it with learned potentials"}, "ground_state": {"method": "r²SCAN", "program": "dft", "energy_above_hull_meV_per_atom": 0, "magnetic_order": "none"}, "notes_on_the_results": {"notes": ["The parameters are for atoms at rest. Velocities are for the γ ray of 77.3 keV. The splitting has the sign of eQVzz, for the ground level's tabulated quadrupole moment Q of +547 mb (Stone, IAEA, INDC(NDS)-0833, 2021).", "At Au the isomer shift comes out as +2.98 mm/s.", "By Löwdin's projections in the DFT code, Au's d orbitals hold 9.70 electrons, and dxy + dx²−y² − (dxz + dyz)/2 − dz² is −0.13, with z along the axis of Vzz. These counts move charge from anions to cations, so they compare only between sites with like neighbours, and to about 0.03 electron. A positive imbalance makes Vzz more positive, but uneven p orbitals, which aren't counted, often outweigh it.", "The isomer shift is against a source in Pt, from the density at the nucleus by a straight line that is fitted to the measured shifts of 12 sites. It misses those by nearly a fifth of their range, so the shift isn't given as a value."]}, "run_times": {"this_property": ["r²SCAN single point with electric field gradients (7 atoms, 2,700 k-points): 99 s on 4 vCPUs (Intel Xeon).", "r²SCAN single point with electric field gradients on a coarser k-mesh as a check (7 atoms, 1,350 k-points): 35 s on 4 vCPUs (Intel Xeon).", "r²SCAN single point (7 atoms, 722 k-points): 19 s on 4 vCPUs (Intel Xeon).", "Together these used 10 vCPU-minutes."]}}